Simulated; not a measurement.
{"formula": "MgSiO3", "space_group": "Pbca", "property": "point defect", "of": {"defect": "interstitial H"}, "method": {"name": "HSE06 supercell at one k-point, with the atoms held where r²SCAN left them after a search in PBEsol, and corrected for its size", "program": "VASP 6.6.1, with our DFT code for the band gap and the permittivities, and pydefect 0.10.1 for the correction", "known_error": "Hydrogen's levels were 0.09 eV from measured ones on average in eight semiconductors, though in wide gaps it came out deep where a shallow state is also seen."}, "notes": ["Charges from +1 to −1 were calculated, in a supercell of 160 atoms whose images lie 10.2 Å apart. There, at one mean-value k-point, away from Γ, VASP relaxed eleven defect structures with PBEsol, and then, with r²SCAN, the best at each charge that the defect held. A relaxation stops, often at its first step in the second functional, once it is predicted to gain under 4 meV more in the first or 8 meV in the second, and that gain is counted. One that runs out of steps may have up to 50 meV left. The size correction (after Kumagai and Oba) uses a static permittivity of 6.5 to 7.3 by axis.", "Only its likeliest places were calculated, so a lower one may have been missed. Only the nearest neighbours are listed, so longer bonds may be left out.", "The remaining notes are on the crystal's structure and ground state.", "The gap in r²SCAN is typically 20 to 30% too narrow, by our tests."], "caution": "Some of these results are doubtful; see the notes after them.", "structure": {"cell": {"a": 5.174, "b": 18.238, "c": 8.811}, "sites": [["Mg", "8c", 0.1359, 0.1241, 0.1543], ["Mg", "8c", 0.143, 0.1232, 0.5128], ["Si", "8c", 0.0497, 0.7284, 0.6582], ["Si", "8c", 0.2004, 0.0265, 0.8373], ["O", "8c", 0.0327, 0.6833, 0.1596], ["O", "8c", 0.0412, 0.6889, 0.4973], ["O", "8c", 0.1062, 0.5525, 0.6939], ["O", "8c", 0.1674, 0.1969, 0.7213], ["O", "8c", 0.1882, 0.5674, 0.9827], ["O", "8c", 0.1987, 0.5623, 0.3402]], "relaxed_in": "r²SCAN", "starting_structure": "a measured one from the Crystallography Open Database"}, "values": {"host_band_gap_eV": 6.76, "stable_charges": [1, -1], "transition_levels": [{"charges": "+1/-1", "above_valence_band_eV": 4.57, "below_conduction_band_eV": 2.2}]}, "ground_state": {"method": "r²SCAN", "program": "our DFT code", "energy_above_hull_meV_per_atom": 0, "magnetic_order": "none"}, "notes_on_the_results": {"notes": ["VASP then ran HSE06 on three of the defect's structures and on the perfect cell, with the atoms held. Those are the states that were stable in r²SCAN or might become so, and the hybrid hasn't tested any other charge. The valence-band top is the perfect cell's highest level, moved by r²SCAN's step from its k-point to the true top, and the gap of 6.8 eV is HSE06's by our DFT code.", "As the Fermi level rises through the gap, the defect's charge goes from +1 to −1. (+1/−1) lies 4.57 eV above the valence-band top and 2.20 eV below the conduction-band bottom. It takes more than one electron at once (negative U), and there the charge 0 lies 1.20 eV higher.", "Counting from the valence-band top, the study from r²SCAN's energies, in the same gap, has (+1/−1) at 4.54 eV.", "At a charge of +1, it has 1 O at 1.05 Å. At a charge of −1, it has 2 Si at 1.59 to 1.75 Å.", "HSE06 often makes so wide a gap too narrow, by a few tenths of an eV or, in the widest, by over 2 eV, so levels may lie further from one edge or both than is given, and one just inside the true gap may be missed.", "Another form of this crystal is 1 meV per atom lower, so this one may be unstable to a distortion that this supercell can't hold."]}, "run_times": {"this_property": ["Our DFT code, r²SCAN single point (80 atoms, 12 k-points): 13 s on 16 vCPUs (AMD EPYC).", "Our DFT code, HSE06 single point (80 atoms, 8 k-points): 2.8 min on 32 vCPUs (AMD EPYC).", "Our DFT code, r²SCAN single point with band energies (80 atoms, 24 k-points, bands at 4 k-points): 19 s on 16 vCPUs (AMD EPYC).", "Our DFT code, r²SCAN DFPT Γ-point phonons, permittivity and Born charges with their ground state (80 atoms, 12 k-points, further k-points of its own for the field's response): 6.1 min on 16 vCPUs (AMD EPYC).", "pydefect, finite-size charge corrections, 13 runs: 2 to 4 s each on 4 vCPUs, summing to 36 s.", "Its runs, timed or not, include those on the perfect crystal, and the semilocal search for the defect's structures."]}}